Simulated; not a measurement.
{"formula": "LaNbO3(TeO3)", "space_group": "P-1", "property": "effective masses", "method": {"name": "r²SCAN without spin–orbit coupling or phonons, as the bare bands' conductivity masses, averaged over each edge's carriers at 300 K", "program": "The DFT code and BoltzTraP2 26.3.1"}, "notes": ["A carrier's mass is the harmonic mean over directions.", "The distance to the next band is the least at one k-point, among the states within 0.1 eV of the edge.", "Spin–orbit coupling on its heavy atoms can change the masses markedly.", "Coordinates of k are in the reciprocal axes of the conventional cell.", "The remaining notes are on the crystal's structure and ground state.", "In a wide-gap oxide of Ti, V, Nb, Ta, Mo or W, the gap in r²SCAN is typically 0 to 15% below the measured edge of absorption, by our tests."], "caution": "Some of these results are doubtful; see the notes after them.", "values": {"electron_mass_mₑ": 5.8, "electron_masses_by_direction_mₑ": {"at 24° from the normal to the ac plane": 3.6, "at 5° from c": 7.3, "at 26° from a": 9.6}, "electron_density_of_states_mass_mₑ": 8.7, "effective_density_of_conduction_states_at_300_K_per_cm3": 6.4e+20, "conduction_bottom_at": "near k = (0.27, 0.04, −0.22)", "distance_to_the_next_conduction_band_eV": 0.01, "hole_mass_mₑ": 5.2, "hole_masses_by_direction_mₑ": {"at 9° from the normal to the ab plane": 2.0, "at 31° from a": 27, "at 31° from b": 38}, "hole_density_of_states_mass_mₑ": 8.8, "effective_density_of_valence_states_at_300_K_per_cm3": 6.6e+20, "valence_top_at": "zone-boundary point k = (0.5, 0.5, 0.5)", "distance_to_the_next_valence_band_eV": 0.06}, "structure": {"cell": {"a": 6.809, "b": 7.438, "c": 10.794, "alpha": 79.73, "beta": 77, "gamma": 89.73}, "sites": [["La", "2i", 0.1712, 0.2157, 0.1546], ["La", "2i", 0.2609, 0.36, 0.4949], ["Nb", "2i", 0.315, 0.0443, 0.8027], ["Nb", "2i", 0.3263, 0.5399, 0.8002], ["Te", "2i", 0.1696, 0.7011, 0.2003], ["Te", "2i", 0.236, 0.87, 0.4977], ["O", "2i", 0.0004, 0.1011, 0.7875], ["O", "2i", 0.0072, 0.4803, 0.8197], ["O", "2i", 0.0319, 0.1786, 0.4043], ["O", "2i", 0.1056, 0.6268, 0.3836], ["O", "2i", 0.2132, 0.7848, 0.8179], ["O", "2i", 0.2494, 0.0662, 0.969], ["O", "2i", 0.318, 0.4457, 0.9642], ["O", "2i", 0.3185, 0.0418, 0.5895], ["O", "2i", 0.3485, 0.6509, 0.5731], ["O", "2i", 0.3564, 0.3148, 0.7193], ["O", "2i", 0.3956, 0.3897, 0.2583], ["O", "2i", 0.4155, 1.002, 0.2194]], "relaxed_in": "r²SCAN", "starting_structure": "a measured one from the Crystallography Open Database"}, "ground_state": {"method": "r²SCAN", "program": "dft", "energy_above_hull_meV_per_atom": 0, "magnetic_order": "none"}, "notes_on_the_results": {"on_the_method": {"known_error": "We have no test on bands as narrow as its electrons' and holes', whose masses depend strongly on the functional, and whose real carriers often hop as small polarons."}}, "run_times": {"this_property": ["r²SCAN single point with band energies, 6 runs (36 atoms, 24 k-points): from 10 s (bands at 1 k-point) to 4.0 min (bands at 300 k-points) on 16 vCPUs, summing to 12 min.", "BoltzTraP2, band interpolation and Boltzmann transport (36 atoms, 12 bands, 587 irreducible k-points): 7 s on 4 vCPUs (Intel Xeon).", "Together these used 3.2 vCPU-hours."]}}